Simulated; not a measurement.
{"formula": "TiO2", "space_group": "P4_2/mnm", "property": "a dopant's or impurity's charge states, levels and formation energy", "of": {"defect": "H on O's site"}, "series": ["Guests on O's site in TiO2 (P4_2/mnm)", "H on O's site in different crystals"], "results": {"r²SCAN": {"method": {"name": "r²SCAN supercell at one k-point, searched from several starting structures in PBEsol, corrected for its size, and set against HSE06's band edges, with the energies of the states that are stable or nearly so from a larger supercell of 192 atoms", "program": "VASP 6.6.1 for the supercells and the alignment of the band edges, and our DFT code for the host's permittivities, gap in HSE06 and competing phases, with our own scripts for the search, the relaxations and the size correction", "known_error": "As it's run here, 16 levels of single donors were 0.12 eV from measured ones on average, or 39% of their mean depth. It gave no value for 4 more, which may be the harder ones. The tests of the method as it's run here weren't blind: the calculation, and our rules for which values count, were refined after results on those cases had been seen, though nothing was fitted to them. With earlier builds and no larger supercell, a blind test missed our pass mark on 20 donors, whose depths were 0.15 eV from measured ones on average (75% of the mean depth). Formation energies were checked only for 8 interstitial 3d metals in Si, and were 0.43 eV (16%) from measured ones on average, and mostly too low.", "formation_energies": "They are VASP's, all lowered by 0.14 eV, which is our DFT code's difference from it on single points at a charge of +1, each with its own elements. That is because VASP's PAW files here are lighter."}, "values": {"host_band_gap_in_HSE06_eV": 3.38, "stable_charges": [1, 0], "further_charges_may_be_stable": true, "transition_levels": [{"charges": "+1/0", "rests_on": "the carrier's orbital in the distorted cell without it, which avoids self-interaction", "above_valence_band_eV": 3.2, "below_conduction_band_eV": 0.18, "kind": "electron localised at the defect"}], "formation_energy_with_fermi_level_at_valence_band_top_eV": {"+1": -1.58, "0": 1.61}, "formation_energy_with_fermi_level_in_mid_gap_eV": 0.1, "growth_for_these_energies": {"favours_the_defect": "most", "chemical_potentials_from_elements_at_0_K_eV": {"H": -0.71, "O": -3.71}, "in_equilibrium_with": ["H₂ gas at 1000 K and 1 bar", "solid Ti₉O₁₇ from the Materials Project"]}, "unpaired_electrons": {"+1": 0, "0": 1}, "capture_of_a_carrier": {"charge_before": 0, "captures": "hole", "zero_phonon_line_eV": 3.2, "relaxation_energy_eV": 0.6, "mean_phonon_energy_meV": 83, "huang_rhys_factor": 7.2, "classical_barrier_to_nonradiative_capture_eV": 2.79, "emission_peak_if_radiative_eV": 2.59, "emission_width_at_300_K_eV": 0.55}}, "bader_charges": {"method": "Bader's partition of r²SCAN's density in our DFT code, on VASP's structures and spins, in units of e. They are usually much smaller than formal charges.", "by_the_cell's_charge": {"+1": {"guest": -0.6, "atom_that_it_replaces": -1.19, "nearest_neighbours": [{"element": "Ti", "count": 3, "mean_charge": 2.33, "in_the_perfect_crystal": 2.38}, {"element": "O", "count": 1, "mean_charge": -1.2, "in_the_perfect_crystal": -1.19}]}}}, "second_code": {"method": "Our DFT code repeated the stable states in r²SCAN as single points on VASP's structures and spins, with its own PAW files and its own energies of the elements. It then searched each for a lower electronic state, with the spin free and the atoms held. The structures, the band edges, any change in a larger supercell and any hydrogen-like estimate are taken from the first calculation, so those aren't checked. For a localised carrier only the closed shell at its structure was repeated, since its energy is taken from that.", "levels_above_valence_band": {"(+1/0)": {"VASP_eV": 3.2, "dft_eV": 3.23, "difference_as_percent_of_the_gap": 1.0}}, "formation_energy_from_the_elements_in_mid_gap": {"VASP_eV": 3.24, "dft_eV": 3.1, "difference_as_percent": -4.4}, "search_by_charge": {"+1": "It found no state more than 0.05 eV lower."}}}, "HSE06": {"method": {"name": "HSE06 supercell at one k-point, with the atoms relaxed from where r²SCAN left them after a search in PBEsol, and corrected for its size, with r²SCAN's changes of energy in a larger supercell of 192 atoms", "program": "Our DFT code, after the semilocal runs in VASP 6.6.1, with our own scripts for the search, the relaxations and the size correction", "known_error": "As it's run here, 19 levels of single donors were 0.10 eV from measured ones on average, or 32% of their mean depth. It gave no value for 1 more, which may be the harder ones. The tests of the method as it's run here weren't blind: the calculation, and our rules for which values count, were refined after results on those cases had been seen, though nothing was fitted to them. With an earlier build of VASP, no larger supercell and the atoms held, a blind test missed our pass mark on 20 donors, whose depths were 0.13 eV from measured ones on average (59% of the mean depth)."}, "values": {"host_band_gap_eV": 3.42, "stable_charges": [1, 0], "further_charges_may_be_stable": true, "transition_levels": [{"charges": "+1/0", "above_valence_band_eV": 3.1, "below_conduction_band_eV": 0.31}]}}, "DD-RSH-CAM": {"method": {"name": "DD-RSH-CAM supercell at one k-point, with the atoms relaxed from where r²SCAN left them after a search in PBEsol, and corrected for its size, with r²SCAN's changes of energy in a larger supercell of 192 atoms", "program": "Our DFT code, after the semilocal runs in VASP 6.6.1, with our own scripts for the search, the relaxations and the size correction", "known_error": "As it's run here, 20 levels of single donors were 0.15 eV from measured ones on average, or 50% of their mean depth, and mostly too deep. The tests of the method as it's run here weren't blind: the calculation, and our rules for which values count, were refined after results on those cases had been seen, though nothing was fitted to them. With an earlier build of VASP, no larger supercell and the atoms held, a blind test missed our pass mark on 17 donors, whose depths were 0.19 eV from measured ones on average (79% of the mean depth)."}, "values": {"host_band_gap_eV": 4.12, "stable_charges": [1, 0], "further_charges_may_be_stable": true, "transition_levels": [{"charges": "+1/0", "above_valence_band_eV": 3.32, "below_conduction_band_eV": 0.8}], "capture_of_a_carrier": {"charge_before": 0, "captures": "hole", "zero_phonon_line_eV": 3.32, "relaxation_energy_eV": 1.13, "mean_phonon_energy_meV": 89, "huang_rhys_factor": 12.7, "classical_barrier_to_nonradiative_capture_eV": 1.06, "emission_peak_if_radiative_eV": 2.19, "emission_width_at_300_K_eV": 0.77}}}}, "formation_energy_from_the_elements_in_mid_gap": {"about": "The guest comes from its element at 0 K, and any atom that it replaces returns to its own, so no compound limits their chemical potentials. The Fermi level is in the middle of HSE06's gap, and each method has its own lowest charge there. The elements have r²SCAN's structures and magnetic orders in each method, but for weak moments and moves worth under 0.05 eV, and any change that r²SCAN found in a larger supercell is added in each. Unless it's noted otherwise, the r²SCAN and rev-vdW-DF2 values are VASP's, shifted by our DFT code's difference from it on single points in r²SCAN. The HSE06 value comes from the same code and supercells as its levels, with no dispersion forces. The rev-vdW-DF2 value comes from single points in VASP on r²SCAN's structures and spins, at each charge within 0.5 eV of the lowest in r²SCAN. HSE06's and rev-vdW-DF2's formation energies haven't been checked against measurements.", "r²SCAN": {"program": "VASP, shifted towards our DFT code", "charge": 1, "energy_eV": 3.1}, "HSE06": {"program": "our DFT code", "charge": 1, "energy_eV": 2.75, "by_charge_with_fermi_level_at_valence_band_top_eV": {"+1": 1.04, "0": 4.15}}, "rev-vdW-DF2": {"program": "VASP, shifted towards our DFT code", "charge": 1, "energy_eV": 3.13}, "agreement": {"on_the_sign": "they agree", "spread_eV": 0.38, "spread_as_percent_of_the_mean_size": 13}}, "explaining_quantities": {"about": "These are for the first supercell, and the charges that came out stable, except those whose energy is only an estimate. Each functional relaxes from the last one's structure, and stops once it's predicted to gain under 8 meV more (16 in r²SCAN, after its first step), so distances may be a few hundredths of an Å off its own minimum, or still the last one's. One k-point can split bonds that should be equal, by as much as 6% for a soft centre in a narrow gap, and so a splitting of that size doesn't show a real distortion. A guest's move off its site may be false too. Orbitals are Kohn–Sham ones at the supercell's one k-point, which misses the band edges, and count from that functional's own valence-band top with no correction for the cell's charge, so they aren't transition levels. The nearest atoms needn't all be bonded.", "host_band_edges_on_r²SCAN's_structure_with_the_mean_potentials_aligned": {"r²SCAN": {"valence_band_top_eV": 0.0, "conduction_band_bottom_eV": 2.19}, "HSE06": {"valence_band_top_eV": -0.63, "conduction_band_bottom_eV": 2.75}}, "r²SCAN": {"moments_and_shares": "within VASP's atomic spheres", "nearest_atoms_of_the_replaced_atom_Å": {"Ti": [1.95, 1.95, 1.98]}, "by_charge": {"+1": {"no_atom_moved_in_this_functional": true, "nearest_atoms_Å": {"Ti": [2.07, 2.08, 2.12], "O": [2.48]}, "guest_off_its_site_Å": 0.01, "largest_move_of_a_host_atom_Å": 0.14, "the_cell's_moment_μB": 0, "highest_filled_orbital": {"eV": -0.17, "percent_on_the_guest": 1}, "lowest_empty_orbital": {"eV": 2.4, "percent_on_the_guest": 0}}, "0": {"nearest_atoms_Å": {"Ti": [2.01, 2.05, 2.16], "O": [2.5]}, "guest_off_its_site_Å": 0.04, "largest_move_of_a_host_atom_Å": 0.15, "percent_of_the_trapped_carrier_on_the_guest": 0}}}, "HSE06": {"moments_and_shares": "Hirshfeld's and Voronoi's, in our DFT code", "nearest_atoms_of_the_replaced_atom_Å": {"Ti": [1.94, 1.94, 1.99]}, "by_charge": {"+1": {"nearest_atoms_Å": {"Ti": [2.07, 2.08, 2.16], "O": [2.47]}, "guest_off_its_site_Å": 0.01, "largest_move_of_a_host_atom_Å": 0.16, "the_cell's_moment_μB": 0, "highest_filled_orbital": {"eV": -0.15, "percent_on_the_guest": 10}, "lowest_empty_orbital": {"eV": 3.61, "percent_on_the_guest": 0}}, "0": {"nearest_atoms_Å": {"Ti": [1.97, 2.05, 2.2]}, "guest_off_its_site_Å": 0.06, "largest_move_of_a_host_atom_Å": 0.18, "the_cell's_moment_μB": 1, "moment_on_the_guest_μB": 0.01, "highest_filled_orbital": {"eV": 2.12, "percent_on_the_guest": 4}, "lowest_empty_orbital": {"eV": 3.63, "percent_on_the_guest": 0}}}}, "DD-RSH-CAM": {"moments_and_shares": "Hirshfeld's and Voronoi's, in our DFT code", "nearest_atoms_of_the_replaced_atom_Å": {"Ti": [1.94, 1.94, 1.99]}, "by_charge": {"+1": {"nearest_atoms_Å": {"Ti": [2.08, 2.08, 2.18], "O": [2.46]}, "guest_off_its_site_Å": 0.01, "largest_move_of_a_host_atom_Å": 0.18, "the_cell's_moment_μB": 0, "highest_filled_orbital": {"eV": -0.12, "percent_on_the_guest": 25}, "lowest_empty_orbital": {"eV": 4.3, "percent_on_the_guest": 0}}, "0": {"nearest_atoms_Å": {"Ti": [2.01, 2.05, 2.2]}, "guest_off_its_site_Å": 0.08, "largest_move_of_a_host_atom_Å": 0.2, "the_cell's_moment_μB": 1, "moment_on_the_guest_μB": 0.01, "highest_filled_orbital": {"eV": 1.68, "percent_on_the_guest": 3}, "lowest_empty_orbital": {"eV": 4.32, "percent_on_the_guest": 0}}}}}, "structure": {"host": {"relaxed_in": "r²SCAN", "relaxed_by": "our DFT code", "cell": {"a": 4.596, "c": 2.953}, "sites": [["Ti", "2a", 0, 0, 0], ["O", "4f", 0.3046, 0.3046, 0]], "starting_structure": "a measured one from the Crystallography Open Database"}, "defect_in_r²SCAN": {"supercell_vectors_Å": [[9.193, 0.0, -2.953], [0.0, 4.596, -8.859], [4.596, 9.193, 0.0]], "the_16_nearest_atoms_from_the_guest_by_charge_Å": {"+1": [["Ti", 0.97, 0.96, -1.56], ["Ti", 0.97, 0.96, 1.57], ["Ti", -1.5, -1.5, 0.0], ["O", 1.75, 1.76, 0.0], ["O", -0.52, 2.25, 1.47], ["O", 2.26, -0.51, 1.46], ["O", -0.48, -2.27, 1.46], ["O", 2.26, -0.51, -1.47], ["O", -0.52, 2.26, -1.47], ["O", -2.28, -0.48, 1.45], ["O", -2.28, -0.48, -1.46], ["O", -0.48, -2.28, -1.46], ["O", 0.0, 0.0, -2.96], ["O", 0.0, 0.0, 2.96], ["O", 1.8, -2.82, -0.01], ["O", -2.82, 1.8, -0.01]], "0": [["Ti", 0.89, 0.89, 1.57], ["Ti", 0.97, 0.96, -1.53], ["Ti", -1.53, -1.52, 0.02], ["O", 1.77, 1.77, -0.02], ["O", -0.54, 2.24, -1.45], ["O", 2.25, -0.52, -1.45], ["O", -0.49, -2.28, -1.43], ["O", -0.54, 2.24, 1.48], ["O", 2.25, -0.53, 1.48], ["O", -2.29, -0.49, -1.44], ["O", -0.51, -2.29, 1.47], ["O", -2.31, -0.5, 1.47], ["O", -0.01, -0.01, -2.93], ["O", -0.06, -0.06, 2.99], ["O", 1.79, -2.83, 0.01], ["O", -2.84, 1.79, 0.02]]}}}, "notes": {"on all the methods": ["Charges from +1 to −1 were calculated, in a supercell of 78 atoms whose images lie 9.7 Å apart. There, at one mean-value k-point, away from Γ, VASP relaxed 14 defect structures with PBEsol, and then, with r²SCAN, the best at each charge that the defect held. A relaxation stops, often at its first step in the second functional, once it is predicted to gain under 4 meV more in the first or 8 meV in the second (16 after its first step), and that gain is counted. One that runs out of steps may have up to 50 meV left. The size correction (after Kumagai and Oba) uses a static permittivity of over 200. Of the structures in PBEsol, 4 began from random distortions, at a charge of +1. Where PBEsol left other forms near the best there, the lowest few were relaxed in r²SCAN too. That stage found no clearly lower state that is counted.", "At a charge of −1 the extra electrons spread widely from each of the search's usual starting structures that settled in PBEsol, whose conduction band lies too low. So four distorted starting structures were relaxed again at a k-point where that band lies 0.09 eV higher. None gave a settled structure with those electrons localised in the gap. A DX centre isn't ruled out.", "Only the nearest neighbours are listed, so longer bonds may be left out.", "Every value leaves out spin–orbit coupling, which in r²SCAN hardly changes the host's gap.", "The host was relaxed with its symmetry kept. On a coarser k-mesh that both codes took, VASP's gap with the supercell's PAW files differs from our DFT code's in HSE06 by −0.077 eV (−2.3%), and in DD-RSH-CAM by −0.083 eV (−2.1%). The conduction-band bottom is set by our DFT code's gap, so depths below it from VASP's cells would change by as much against VASP's own.", "DD-RSH-CAM's share of exact exchange comes from the electronic permittivity in r²SCAN, and wasn't made self-consistent. Fitted to the screening in the random-phase approximation on r²SCAN's bands, its inverse range is 1.44 Å⁻¹.", "The search can still miss a lower structure. In 91 settled defects of a random sample, twelve further random starting structures at each charge that they held lowered the least energy at some Fermi level by over 0.1 eV in 11, in r²SCAN's first supercell. The median of those falls was 0.4 eV (17% of the gap), and the largest 1.9 eV. Counting unstable charges too, 27 of 424 states fell by over 0.1 eV. This record's values include no such further random structures.", "To scale any error here, 0.1 eV is 3% of this crystal's gap in HSE06. The tests and other runs of ours that the methods' notes cite mostly used earlier builds of the programs."], "on r²SCAN": ["Aligned by the mean electrostatic potential, HSE06's valence-band top lies 0.63 eV below r²SCAN's, and its conduction-band bottom 0.56 eV above r²SCAN's, whose gap is 2.19 eV with the supercell's settings. Unless it is said below, a deep level stays put while those edges move, so its depth changes by that edge's shift.", "With r²SCAN, VASP also relaxed the states that are stable or nearly so in a larger supercell, of 192 atoms whose images lie 13.0 Å apart, and corrected them likewise. That changed their energies by −0.01 eV at +1 and 0.00 eV at 0 with the electron trapped. The results include those changes, while the structures and the relaxation that follows a capture are the first cell's. Any other charge takes the change of the nearest one that was repeated without a trapped carrier. Counting from the valence-band top, the first cell alone gave (+1/0) at 3.18 eV.", "At the level (+1/0) the electron is localised on and around one Ti (one with 1 H and 5 O neighbours). Its energy is taken from the orbital that it fills, in the distorted cell with that orbital empty, since r²SCAN would spread it out, and moves with the conduction-band bottom from r²SCAN to HSE06. It isn't known whether the defect can turn negative, since no starting structure put a second electron into the first one's distortion.", "At a charge of +1, it has 3 Ti at 2.07 to 2.12 Å and 1 O at 2.48 Å, where O had 3 Ti at 1.95 to 1.98 Å and 1 O at 2.54 Å. At a charge of 0 the defect has the localised electron. 45% of its orbital is on one Ti, with 31% on another Ti nearby. The first Ti's 5 bonds to O, of 1.84 to 1.97 Å, lengthen by between 0.00 and 0.09 Å, and its bond to H, of 2.08 Å, shortens by 0.07 Å.", "At a charge of 0 the defect can capture a hole from the valence-band top, which frees 3.20 eV. The atoms then move, by 1.5 amu^½ Å in mass-weighted distance, and give 0.60 eV to phonons, so the emission peaks at 2.59 eV. Of that relaxation, 0.25 eV is the correction for the cell's size, mostly for the ions' polarisation beyond it. The motion and its forces are only those within the cell. By the forces that set off that motion, the phonons' mean energy is 83 meV, and so the Huang–Rhys factor is 7.2. That makes the band 0.53 eV wide at half its height in the cold, and 0.55 eV at 300 K. The two states' parabolas cross 2.8 eV up, which is the classical barrier to capture without light. Any error in HSE06's gap passes into these energies. Stiff modes rule the phonons' mean energy, so the Huang–Rhys factor is a lower bound. In our tests of an earlier version of this method in GaN, emission peaks were 0.15 to 0.9 eV too low, or 4 to 26% of its gap.", "H₂ and O₂ are taken as no richer than at 1000 K and 1 bar, and all else is at 0 K. With the Fermi level less than 1.58 eV above the valence-band top its energy is below zero, so it would form until it had pushed the Fermi level back.", "In such a compound of Ti, HSE06's gap may be too wide as well as too narrow, and the levels' depths err with it. The edges' error also passes into the formation energies of charged states, and of those with a shallow or localised carrier.", "The chemical potentials rest on energies at 0 K in r²SCAN, by our DFT code, of the elements, the host and any competing phases, each relaxed within its symmetry and searched for lower magnetic states in small cells. Those phases were picked from lists of known and predicted crystals by earlier calculations and learned potentials' estimates, so one may have been missed. Unmeasured cells that seem to be only the host with a little of the guest weren't counted."], "on HSE06": ["Our DFT code then relaxed the perfect cell and two of the defect's structures in HSE06, on the same lattice. The perfect cell's atoms moved by up to 0.02 Å, which gained 0.06 eV, and the defect's structures were given the same moves beforehand. The valence-band top and the gap of 3.42 eV are HSE06's by our DFT code for the crystal's own cell, whose atoms were relaxed likewise, but on a k-mesh and with its symmetry kept. That widened the gap by 0.04 eV.", "At each structure's end our DFT code searched for a lower electronic state, with the net spin free. The atoms were held in that search, so it can miss a state that is lower only once they have moved. For the states that count it found none more than 0.03 eV lower.", "With r²SCAN, VASP also relaxed the states that are stable or nearly so in a larger supercell, of 192 atoms whose images lie 13.0 Å apart, and corrected them likewise. That changed their energies by −0.01 eV at +1 and 0.00 eV at 0. HSE06 wasn't run in that cell, and its energies at those charges are given the same changes. Any other charge takes the change of the nearest one that was repeated without a trapped carrier. Where its own electron is spread and not trapped, that state takes the change of the one without it.", "As the Fermi level rises through the gap, the defect's charge goes from +1 to 0. (+1/0) lies 3.10 eV above the valence-band top and 0.31 eV below the conduction-band bottom. No negative state was found to be stable in the gap (but no starting structure put a second electron into the first one's distortion).", "Counting from the valence-band top, the study from r²SCAN's energies, in HSE06's gap of 3.38 eV on r²SCAN's structure, has (+1/0) at 3.20 eV. That study's energy at a charge of 0 isn't plain r²SCAN's, whose self-interaction tends to spread a carrier. The trapped electron's energy is taken from its orbital, as calculated in the same structure without that carrier.", "At a charge of 0, with one unpaired electron and 77% of the atoms' spin on one Ti, it has 3 Ti at 1.97 to 2.20 Å, where O had 3 Ti at 1.94 to 1.99 Å.", "The defect's own relaxation in HSE06 gained 0.02 eV at +1 and 0.14 eV at 0.", "At a charge of 0 the defect can capture a hole from the valence-band top, which frees 3.10 eV. Of that relaxation, 0.29 eV is the correction for the cell's size, mostly for the ions' polarisation beyond it. The motion and its forces are only those within the cell. By the forces that set off that motion, the phonons' mean energy is 85 meV, and so the Huang–Rhys factor is 11. That makes the band 0.67 eV wide at half its height in the cold, and 0.69 eV at 300 K. The two states' parabolas cross 1.2 eV up, which is the classical barrier to capture without light. Any error in HSE06's gap passes into these energies. Stiff modes rule the phonons' mean energy, so the Huang–Rhys factor is a lower bound. This hybrid's light, as it's calculated here, wasn't checked against measurement.", "In such a compound of Ti, HSE06's gap may be too wide as well as too narrow, and the levels' depths err with it."], "on DD-RSH-CAM": ["Our DFT code then relaxed the perfect cell and two of the defect's structures in DD-RSH-CAM, on the same lattice. The perfect cell's atoms moved by up to 0.02 Å, which gained 0.12 eV, and the defect's structures were given the same moves beforehand. The valence-band top and the gap of 4.12 eV are DD-RSH-CAM's by our DFT code for the crystal's own cell, whose atoms were relaxed likewise, but on a k-mesh and with its symmetry kept. That widened the gap by 0.07 eV. DD-RSH-CAM's share of exact exchange falls from 100% at short range to 14% at long range, which is the inverse of the crystal's electronic permittivity, and is half way between at 0.3 Å. Where a band edge is made of d levels whose shell isn't full, DD-RSH-CAM's gap can be far too wide: by 1 to 3 eV in the monoxides from MnO to NiO (Liu et al., 2020, J. Phys.: Condens. Matter 32, 015502). In our tests it is 0.7 eV too wide in TiO₂, whose shell is empty, and in LiCoO₂, whose cobalt has no moment, it is 6.5 eV where HSE06 gives 4.2.", "At each structure's end our DFT code searched for a lower electronic state, with the net spin free. The atoms were held in that search, so it can miss a state that is lower only once they have moved. For the states that count it found none more than 0.03 eV lower.", "With r²SCAN, VASP also relaxed the states that are stable or nearly so in a larger supercell, of 192 atoms whose images lie 13.0 Å apart, and corrected them likewise. That changed their energies by −0.01 eV at +1 and 0.00 eV at 0. DD-RSH-CAM wasn't run in that cell, and its energies at those charges are given the same changes. Any other charge takes the change of the nearest one that was repeated without a trapped carrier. Where its own electron is spread and not trapped, that state takes the change of the one without it.", "As the Fermi level rises through the gap, the defect's charge goes from +1 to 0. (+1/0) lies 3.32 eV above the valence-band top and 0.80 eV below the conduction-band bottom. No negative state was found to be stable in the gap (but no starting structure put a second electron into the first one's distortion).", "Counting from the valence-band top, the study from r²SCAN's energies, in HSE06's gap of 3.4 eV, has (+1/0) at 3.20 eV. That puts (+1/0) 0.18 eV below HSE06's conduction-band bottom. That study's energy at a charge of 0 isn't plain r²SCAN's, whose self-interaction tends to spread a carrier. The trapped electron's energy is taken from its orbital, as calculated in the same structure without that carrier.", "At a charge of +1, it has 3 Ti at 2.08 to 2.18 Å and 1 O at 2.46 Å, where O had 3 Ti at 1.94 to 2.00 Å and 1 O at 2.51 Å. At a charge of 0, with one unpaired electron and 83% of the atoms' spin on one Ti, it has 3 Ti at 2.01 to 2.20 Å, where O had 3 Ti at 1.94 to 2.00 Å.", "The defect's own relaxation in DD-RSH-CAM gained 0.04 eV at +1 and 0.28 eV at 0.", "At a charge of 0 the defect can capture a hole from the valence-band top, which frees 3.32 eV. The atoms then move, by 1.8 amu^½ Å in mass-weighted distance, and give 1.13 eV to phonons, so the emission peaks at 2.19 eV. Of that relaxation, 0.30 eV is the correction for the cell's size, mostly for the ions' polarisation beyond it. The motion and its forces are only those within the cell. By the forces that set off that motion, the phonons' mean energy is 89 meV, and so the Huang–Rhys factor is 13. That makes the band 0.75 eV wide at half its height in the cold, and 0.77 eV at 300 K. The two states' parabolas cross 1.1 eV up, which is the classical barrier to capture without light. Any error in DD-RSH-CAM's gap passes into these energies. Stiff modes rule the phonons' mean energy, so the Huang–Rhys factor is a lower bound. This hybrid's light, as it's calculated here, wasn't checked against measurement."]}, "run_times": ["HSE06 single point, with a search for lower states, in our DFT code, 2 runs (78 atoms): 14 to 18 s each on one H200.", "HSE06 relaxation, with a search for lower states, in our DFT code, 3 runs (78 atoms): 16 to 31 s each on one H200.", "HSE06 band edges of the host in our DFT code (6 atoms): 11 s on 16 vCPUs (AMD EPYC).", "HSE06 relaxation of the host's own cell in our DFT code (6 atoms): 34 s on 8 vCPUs (Intel Xeon).", "HSE06 band edges of the host in our DFT code (6 atoms): 11 s on 8 vCPUs (AMD EPYC).", "DD-RSH-CAM single point, with a search for lower states, in our DFT code, 2 runs (78 atoms): 14 to 24 s each on one H200.", "DD-RSH-CAM relaxation, with a search for lower states, in our DFT code, 3 runs (78 atoms): 18 to 47 s each on one H200.", "DD-RSH-CAM band edges of the host in our DFT code (6 atoms): 13 s on 16 vCPUs (AMD EPYC).", "DD-RSH-CAM relaxation of the host's own cell in our DFT code (6 atoms): 21 s on 8 vCPUs (AMD EPYC).", "DD-RSH-CAM band edges of the host in our DFT code (6 atoms): 43 s on 8 vCPUs (Intel Xeon).", "HSE06 single point of a reference in our DFT code, 2 runs (2 atoms): 5 to 10 s each on 8 vCPUs (AMD EPYC).", "r²SCAN single point, with a search for lower states, in our DFT code, 3 runs (78 atoms): 33 to 90 s each on 8 vCPUs (AMD EPYC, Intel Xeon).", "r²SCAN single point of a reference in our DFT code, 2 runs (2 atoms): 4 to 9 s each on 8 vCPUs (AMD EPYC)."]}